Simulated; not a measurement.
{"formula": "La6ZnBi2", "space_group": "P-62m", "property": "plasma frequency and Fermi velocity", "method": {"name": "r²SCAN+rVV10", "program": "The DFT code and BoltzTraP2 26.3.1", "known_error": "In our tests on 28 metals, its plasma frequencies missed the measured ones by 13% in the median and were mostly too high, most of all in the magnets Fe and FeSn, at 1.7 and 2.6 times the measured."}, "notes": ["BoltzTraP2 interpolated the bands from 405 irreducible k-points. The sums over the Fermi surface are at 300 K, without spin–orbit coupling. The plasma frequency is Drude's, unscreened. All electrons are taken to have one mean free path λ, which isn't calculated. Correlations that make electrons heavier are left out.", "These are the figures of the magnetic order that is given, and can change much with that order.", "The remaining notes are on the crystal's structure and ground state.", "r²SCAN+rVV10 can give a metal moments that are too large, or that the real one lacks, and can choose the wrong order."], "values": {"plasma_frequency_eV": 1.69, "rms_fermi_velocity_1e5_m_per_s": 2.57, "resistivity_times_mean_free_path_1e-16_ohm_m2": 47.4, "lowest_plasma_frequency_eV": 1.36, "highest_plasma_frequency_eV": 2.2, "resistivity_times_mean_free_path_along_best_axis_1e-16_ohm_m2": 30.0, "resistivity_times_mean_free_path_along_worst_axis_1e-16_ohm_m2": 67.0, "spin_polarisation_of_current_percent": 73}, "structure": {"cell": {"a": 8.767, "c": 4.536}, "sites": [["La", "3f", 0.4152, 0, 0], ["La", "3g", 0.7603, 0, 0.5], ["Zn", "1a", 0, 0, 0], ["Bi", "2d", "1/3", "2/3", 0.5]], "relaxed_in": "r²SCAN+rVV10", "starting_structure": "a calculated one from the Alexandria database"}, "ground_state": {"method": "r²SCAN+rVV10", "program": "dft", "energy_above_hull_meV_per_atom": 18, "magnetic_order": "ferromagnetic"}, "notes_on_the_results": {"notes": ["The plasma frequency is 1.36 eV in the ab plane and 2.20 along c, with a root mean square of 1.69.", "The resistivity times λ is 67.0 × 10⁻¹⁶ Ω m² in the ab plane and 30.0 along c, with a harmonic mean of 47.4.", "The mean plasma frequency is 1.57 eV for the majority spin and 0.62 eV for the minority spin, which add in squares. In these sums the two spins have 0.47 and 0.08 states per eV and atom, with root-mean-square velocities of 2.58 and 2.52 × 10⁵ m/s. With one relaxation time, the current's spin polarisation is 73%, in favour of the majority spin."]}, "run_times": {"this_property": ["r²SCAN+rVV10 single point with band energies, 7 runs (9 atoms, 396 k-points, spin-polarised): from 35 s (bands at 36 k-points) to 93 s (bands at 320 k-points) on 16 vCPUs (AMD EPYC), summing to 7.9 min.", "BoltzTraP2, band interpolation and Boltzmann transport, 4 runs (9 atoms): from 4 s (13 bands, 36 irreducible k-points) to 7 s (15 bands, 405 irreducible k-points) on 4 vCPUs (AMD EPYC), summing to 20 s.", "Together these used 2.1 vCPU-hours."]}}